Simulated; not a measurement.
{"formula": "Ag3GaS3", "space_group": "P2_1/c", "property": "refractive index and optical absorption", "method": {"name": "r²SCAN by independent particles, moved to HSE06's gap, without excitons, local fields, phonons or spin–orbit coupling", "program": "dft", "known_error": "In our tests on 54 crystals with direct gaps over 1.2 eV, it missed the refractive index measured below the gap by 3% on average, while Abbe numbers were about a quarter too high, and absorption near the edge was often only half the measured."}, "notes": ["The onsets share the error of HSE06's gap. In our tests on 80 compounds of Cu or Ag, HSE06 missed the measured gap by 0.35 eV on average, and was usually too narrow.", "The remaining notes are on the crystal's structure and ground state.", "r²SCAN puts Cu's and Ag's filled d levels too high, so such a compound's gap is typically 0.6 to 1.1 eV too narrow, and can close."], "caution": "Some of these results are doubtful; see the notes after them.", "values": {"refractive_index_at_long_wavelengths": 2.65, "electronic_permittivity": 7.04, "refractive_index_at_589_nm": 2.91, "refractive_index_at_589_nm_by_polarisation": {"along b": 2.83, "nearly perpendicular to the bc plane": 2.83, "at 9° from c": 3.07}, "birefringence_at_long_wavelengths": 0.157, "birefringence_at_589_nm": 0.245, "abbe_number": null, "onset_of_direct_absorption_at_1_per_μm_eV": 1.64, "onset_above_band_gap_eV": 0.34, "onset_of_direct_absorption_at_10_per_μm_eV": 2.93, "direct_absorption_at_589_nm_per_μm": 3.0, "efficiency_of_an_ideal_solar_cell_0.5_μm_thick_by_direct_absorption_percent": 22.3}, "structure": {"cell": {"a": 6.451, "b": 6.618, "c": 13.505, "beta": 92.27}, "sites": [["Ag", "4e", 0.0391, 0.1109, 0.1936], ["Ag", "4e", 0.3164, 0.06, 0.917], ["Ag", "4e", 0.3461, 0.6831, 0.7988], ["Ga", "4e", 0.1509, 0.5973, 0.0789], ["S", "4e", 0.2099, 0.0579, 0.4296], ["S", "4e", 0.267, 0.0665, 0.72], ["S", "4e", 0.27, 0.5864, 0.5859]], "relaxed_in": "r²SCAN", "starting_structure": "a calculated one from the Alexandria database"}, "ground_state": {"method": "r²SCAN", "program": "dft", "energy_above_hull_meV_per_atom": 39, "magnetic_order": "none"}, "notes_on_the_results": {"notes": ["Every transition is moved up by 0.59 eV, which makes the least direct gap 1.51 eV, as in HSE06. The band gap in HSE06 is 1.31 eV, and without phonons nothing is absorbed between the two.", "The transition across r²SCAN's least direct gap, at Γ, is allowed: its Kane energy 2|p|²/m is 1.28 eV, as a mean over polarisations.", "Some polarisation reaches 1 per μm at 1.52 eV, and at 2.16 eV all of them do, a spread of 0.64 eV. The first polarisation lies along b and the last at 31° from c, 90° apart.", "Up to 9 eV, the mean ε₂, smoothed by 0.1 eV, has a peak of 8.2 at 5.5 eV.", "Light of 589 nm lies above the direct gap, so the index there is the real part of a complex one, which we haven't tested and which can change fast with the wavelength. The mean index rises by 0.1066 from 656 to 486 nm, for an Abbe number of 17.9, which doesn't count, since the crystal absorbs at or near those wavelengths.", "Sunlight (AM1.5G) offers 35.6 mA/cm² above the band gap of 1.31 eV, of which a film 500 nm thick on a mirror, with no reflection at its front, absorbs 24.2 by direct transitions. With only the radiative loss of a perfect absorber with that gap, a film's efficiency would be 22.3%."]}, "run_times": {"this_property": ["HSE06 single point with band energies (28 atoms, 24 k-points, bands at 3 k-points): 32 s on 32 vCPUs (AMD EPYC).", "r²SCAN single point with independent-particle optics (28 atoms, 64 k-points, 286 bands, k·p interpolation between the k-points): 79 s on 16 vCPUs (AMD EPYC).", "r²SCAN single point with independent-particle optics (28 atoms, 64 k-points, 1 k-point for the optics, 40 empty bands): 39 s on 16 vCPUs (AMD EPYC).", "Together these used 49 vCPU-minutes."]}}